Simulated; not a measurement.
{"formula": "TaPtAl", "space_group": "F-43m", "property": "phonon spectrum", "method": {"name": "harmonic phonons by finite displacements in r²SCAN", "program": "The DFT code for the forces and phonopy 4.13 for the interpolation, with our own scripts for the force constants and sums", "known_error": "In our tests of r²SCAN on insulators without moments, the highest optical frequency at Γ, without any longitudinal shift, was typically 1.3% from the measured one (91 crystals) and the entropy at 298 K 1.2% (62), with nine in ten within about 6 and 4%, but one soft polar mode was 30% too low."}, "notes": ["The force constants are from frozen waves at 8 distinct wavevectors, on a superlattice that is at least 17 Å across.", "The LO–TO splitting is from Born charges and ε∞ found by perturbation theory with r²SCAN.", "The optical frequencies at Γ are without the shift of the longitudinal modes.", "The sums over the modes are given whether or not the crystal survives to each temperature, and leave out anharmonicity and thermal expansion.", "An instability between the calculated wavevectors could be missed, as could a weak one to a uniform strain.", "The Debye temperature is that of a Debye spectrum with the same mean frequency, and can lie far from the usual one, which rests on the sound waves.", "The dispersion's lines are in the reciprocal axes of the conventional cell, and run from Γ up to the wave that doubles the primitive cell. A point with * is interpolated, which is least sure for the lowest branches, and can make a real mode imaginary. At ζ = 0 the longitudinal modes have their shift for that direction.", "The values leave out spin–orbit coupling.", "The remaining notes are on the crystal's structure and ground state.", "In an intermetallic compound, boride, carbide or silicide of a transition metal, the gap in r²SCAN can be too wide as well as too narrow.", "With spin–orbit coupling a gap in r²SCAN is usually too narrow, so it needn't be nearer the real one than the gap without."], "values": {"has_imaginary_modes": false, "highest_frequency_cm-1": 327, "optical_frequencies_at_gamma_cm-1": [182, 182, 182, 290, 290, 290], "highest_longitudinal_frequency_at_gamma_cm-1": 296, "frequencies_at_zone_boundary_cm-1": {"L": [92, 92, 164, 175, 175, 177, 301, 301, 313], "X": [120, 120, 135, 156, 156, 170, 309, 309, 327]}, "dispersion_cm-1": {"(ζ, 0, 0)": {"ζ = 0": [0, 0, 0, 182, 182, 205, 290, 290, 296], "ζ = 1/4*": [39, 39, 63, 181, 181, 201, 293, 293, 301], "ζ = 1/2": [76, 76, 111, 176, 176, 188, 299, 299, 312], "ζ = 3/4*": [105, 105, 133, 165, 165, 173, 306, 306, 323], "ζ = 1": [120, 120, 135, 156, 156, 170, 309, 309, 327]}, "(ζ, ζ, 0)": {"ζ = 0": [0, 0, 0, 182, 182, 205, 290, 290, 296], "ζ = 1/4*": [45, 56, 92, 180, 181, 200, 295, 295, 303], "ζ = 1/2": [85, 103, 141, 167, 174, 185, 302, 305, 316], "ζ = 3/4*": [111, 125, 144, 152, 162, 170, 307, 310, 326], "ζ = 1": [120, 120, 135, 156, 156, 170, 309, 309, 327]}, "(ζ, ζ, ζ)": {"ζ = 0": [0, 0, 0, 182, 182, 205, 290, 290, 296], "ζ = 1/8*": [30, 30, 61, 182, 182, 203, 292, 292, 299], "ζ = 1/4": [59, 59, 112, 180, 180, 198, 296, 296, 305], "ζ = 3/8*": [82, 82, 147, 177, 177, 188, 300, 300, 311], "ζ = 1/2": [92, 92, 164, 175, 175, 177, 301, 301, 313]}}, "density_of_states": {"bin_width_cm-1": 20, "percent_of_modes": [0, 0, 1, 3, 8, 9, 6, 10, 23, 6, 0, 0, 0, 0, 5, 24, 5]}, "mean_frequency_cm-1": 196, "mean_frequency_by_element_cm-1": {"Ta": 151, "Pt": 141, "Al": 297}, "debye_temperature_of_the_mean_frequency_K": 377, "widest_gap_cm-1": 85, "branch_groups": [{"branches": 6, "range_cm-1": [0, 205], "kinetic_energy_percent": {"Pt": 48, "Ta": 48}}, {"branches": 3, "range_cm-1": [290, 327], "kinetic_energy_percent": {"Al": 93}}], "zero_point_energy_meV_per_atom": 36.5, "vibrational_free_energy_meV_per_atom": {"50 K": 36, "100 K": 33, "200 K": 17, "298 K": -9, "600 K": -131, "1000 K": -353}, "vibrational_entropy_J_per_K_mol_atoms": {"50 K": 2.3, "100 K": 9.0, "200 K": 21.2, "298 K": 30.0, "600 K": 46.6, "1000 K": 59.2}, "isochoric_heat_capacity_J_per_K_mol_atoms": {"50 K": 5.6, "100 K": 13.8, "200 K": 20.8, "298 K": 22.9, "600 K": 24.4, "1000 K": 24.7}, "isochoric_specific_heat_at_298_K_J_per_g_K": 0.17, "mean_on_site_force_constant_N_per_m": {"Ta": 270, "Pt": 255, "Al": 143}, "rms_displacement_along_one_axis_at_298_K_Å": {"Ta": 0.054, "Pt": 0.056, "Al": 0.069}, "rms_displacement_along_one_axis_at_0_K_Å": {"Ta": 0.027, "Pt": 0.027, "Al": 0.047}}, "structure": {"cell": {"a": 6.035}, "sites": [["Ta", "4a", 0, 0, 0], ["Pt", "4c", 0.25, 0.25, 0.25], ["Al", "4b", 0.5, 0.5, 0.5]], "relaxed_in": "r²SCAN", "starting_structure": "a calculated one from the Alexandria database"}, "ground_state": {"method": "r²SCAN", "program": "dft", "energy_above_hull_meV_per_atom": 26, "magnetic_order": "none"}, "notes_on_the_results": {"notes": ["The zone's boundary is listed only where a wave doubles the cell. The softest mode there has 60% of its kinetic energy on Pt and 38% on Ta, and moves the atoms mostly across the wavevector. Pt moves furthest."]}, "run_times": {"this_property": ["r²SCAN single point, 3 runs (3 atoms, 1,024 k-points): 4 to 18 s each on 4 vCPUs (AMD EPYC), summing to 37 s.", "r²SCAN single point, 21 runs: from 9 s (6 atoms, 512 k-points) to 19 s (12 atoms, 256 k-points) on 16 vCPUs (AMD EPYC), summing to 5.5 min.", "r²SCAN DFPT permittivity and Born charges with their ground state (3 atoms, 432 k-points, 19×19×19 k-mesh for the density and further k-points of its own for the field's response): 48 s on 4 vCPUs (AMD EPYC).", "phonopy, phonon spectrum and thermal properties from given force constants (3 atoms): 2 s on 4 vCPUs (AMD EPYC).", "phonopy, phonon density of states from given force constants (3 atoms): 2 s on 4 vCPUs (AMD EPYC).", "phonopy, phonon dispersion from given force constants (3 atoms): 2 s on 4 vCPUs (AMD EPYC).", "Together these used 93 vCPU-minutes."]}}